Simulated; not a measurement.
{"formula": "La2MnNi9", "space_group": "P4/mmm", "property": "electric field gradients and quadrupole couplings", "method": {"name": "r²SCAN", "program": "our DFT code", "known_error": "In our tests on 74 crystals, none a known magnet or with a U, 83 quadrupole couplings lay typically 10% from the measured ones, but small ones can be far off, and in four salts with nearly degenerate d orbitals Fe's Mössbauer splittings were mostly 1.6 to 3 times too large."}, "notes": ["The gradients are for atoms at rest. Vzz is the tensor's principal value of largest size. A coupling is the size of eQVzz/h, for the isotope's tabulated quadrupole moment Q (Stone, IAEA, INDC(NDS)-0833, 2021). A site's number counts its element's sites in the structure's order.", "The gradient at Ni1, Ni2, Ni3 and Ni4 is less sure than the known error says. In our repeats of gradients over 0.3 × 10²¹ V/m² that passed our other checks, our DFT code's and VASP's sizes differed by over a quarter at 17 of 48 sites of Ni and 12 of 44 of Ir, against 4% of all others.", "The gradients are those of the magnetic state, whose order, uneven filling of the orbitals or slight distortion can give a site a gradient or an asymmetry that the structure's symmetry forbids. Where it makes a site's atoms differ, the largest is given. An NQR line leaves out the hyperfine field of that order, which would split it.", "The remaining notes are on the crystal's structure and ground state.", "r²SCAN can give a metal moments that are too large, or that the real one lacks, and can choose the wrong order."], "caution": "Some of these results are doubtful; see the notes after them.", "structure": {"cell": {"a": 3.844, "c": 11.237}, "sites": [["La", "2g", 0, 0, 0.3224], ["Mn", "1a", 0, 0, 0], ["Ni", "1c", 0.5, 0.5, 0], ["Ni", "2e", 0, 0.5, 0.5], ["Ni", "2h", 0.5, 0.5, 0.3216], ["Ni", "4i", 0, 0.5, 0.1391]], "relaxed_in": "r²SCAN", "starting_structure": "a guess, made by putting other elements into a known structure and scaling its cell"}, "values": {"sites": {"La": {"Vzz_1e21_V_per_m2": -5.12, "asymmetry": 0.0, "isotope": "139La", "quadrupole_coupling_size_MHz": 25.5, "highest_NQR_line_MHz": 5.46}, "Mn": {"Vzz_1e21_V_per_m2": -0.47, "asymmetry": 0.0, "Vzz_axis": "along c", "isotope": "55Mn", "quadrupole_coupling_size_MHz": 3.72, "highest_NQR_line_MHz": 1.12}, "Ni1": {"Vzz_1e21_V_per_m2": 2.55, "asymmetry": 0.0, "isotope": "61Ni", "quadrupole_coupling_size_MHz": 10.0, "highest_NQR_line_MHz": 5.0}, "Ni2": {"Vzz_1e21_V_per_m2": -4.86, "asymmetry": 0.39, "isotope": "61Ni", "quadrupole_coupling_size_MHz": 19.0, "highest_NQR_line_MHz": 9.76}, "Ni3": {"Vzz_1e21_V_per_m2": -5.78, "asymmetry": 0.0, "isotope": "61Ni", "quadrupole_coupling_size_MHz": 22.6, "highest_NQR_line_MHz": 11.3}, "Ni4": {"Vzz_1e21_V_per_m2": -0.67, "asymmetry": 0.39, "isotope": "61Ni", "quadrupole_coupling_size_MHz": 2.62, "highest_NQR_line_MHz": 1.35}}}, "ground_state": {"method": "r²SCAN", "program": "our DFT code", "energy_above_hull_meV_per_atom": 251, "magnetic_order": "ferromagnetic", "kind_of_order_is_decided_in_this_method": false}, "notes_on_the_results": {"notes": ["By Löwdin's projections, Mn's d orbitals hold 5.65 electrons, and dxy + dx²−y² − (dxz + dyz)/2 − dz² is +0.01, with z along the axis of Vzz. These counts move charge from anions to cations, so they compare only between sites with like neighbours, and to about 0.03 electron. A positive imbalance makes Vzz more positive, but uneven p orbitals, which aren't counted, often outweigh it.", "At La, Ni1, Ni2, Ni3 and Ni4, a coarser mesh of k-points may change the gradient by up to a quarter, or by 0.04 × 10²¹ V/m² where it is small.", "The remaining notes are on the crystal's structure and ground state.", "Another structure of this formula, one built by analogy with a form of La₂Ni₉Al, in space group Cmmm, lies 238 meV per atom below the crystal.", "The magnetic order is undecided, since the lowest states are too close to rank with confidence."]}, "run_times": {"this_property": ["Our DFT code, r²SCAN single point with electric field gradients, 2 runs (12 atoms, spin-polarised): 43 s (486 k-points) and 2.0 min (1,152 k-points) on 16 vCPUs (Intel Xeon).", "Our DFT code, r²SCAN single point (12 atoms, 648 k-points, spin-polarised): 83 s on 16 vCPUs (Intel Xeon).", "Together these used 66 vCPU-minutes."]}}